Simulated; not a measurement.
{"film": "Rh", "face": "Rh(100)", "precursor": "Rh(CH2CHCH2)(CO)2", "co_reactants": ["H2O"], "about": "A calculated cycle of thermal atomic layer deposition (ALD), in growth on one face of the film itself, so it says nothing of nucleation on another material. Its values are calculated, and use a measurement only where they say so. The precursor and the process may never have been tried, and volatility wasn't calculated. * marks an adsorbed species, (g) a gas and (s) a solid. Formulas show which atoms are joined, and no multiple bonds.", "caveat": "In rev-vdW-DF2's tests of this slab with Cl, CO and an adatom, a finer k-mesh than the energies' moved an energy of adsorption by up to 0.01 eV (0.6%), a wider cell (where the site was the same) by 0.007 eV (0.4%), and more held layers by 0.02 eV (1.1%), where the percentages are of those energies' mean size.", "series": ["Thermal ALD on Rh(100) with H2O, in which the metal's precursor changes", "Thermal ALD on Rh(100) from Rh(CH2CHCH2)(CO)2, in which the co-reactant changes", "Thermal ALD from Rh(CH2CHCH2)(CO)2 and H2O, in which the film or its face changes"], "conditions": "Rh(CH2CHCH2)(CO)2 at 10 Pa for 2 s, then H2O at 100 Pa for 10 s, each followed by 5 s in vacuum.", "method": {"slab": "The slab was cut from the crystal at rev-vdW-DF2's lattice (a = 3.811 Å), and is 7.6 Å thick, with its lowest 60% of atoms held. In rev-vdW-DF2 its surface energy is 14% above that of the lowest face that was tried, (111).", "dft": "Plane-wave PAW DFT in our DFT code. Each adsorbed fragment and each step was calculated alone on a slab about 11 to 14 Å wide. Learned potentials proposed poses and paths, and rev-vdW-DF2 gave the structures and the adsorbates' harmonic vibrations. r²SCAN+rVV10, optB88-vdW and RPBE are single points on those. optB88-vdW is close kin to rev-vdW-DF2, so their agreement shows little. RPBE has no dispersion, and can leave a molecule unbound on those structures, which acts as a false barrier to its landing, so its kinetics means little for bulky precursors.", "network": "The steps were listed by rule: the loss of each ligand, the scissions of small fragments, chosen transfers of H and of ligands, and the ways to volatile products. A step outside that list may be faster. A metal complex or silane that any of our cycles doses is taken only in the pose in which it lands, even where a step makes it on the face. Some have a form that is lower by 0.2 to about 2 eV, so such a step can be far too slow. A larger ligand breaks down only by the one or two routes that a rough search with the learned potential PET-MAD found easiest, and takes H in one order. That choice matters: for one Ru precursor, adding other cycles' carbon fragments cut the growth 7 to 600 times, and the precursor's own deposition thousands of times.", "rates": "Harmonic transition-state theory, on the adsorbates' own modes less a saddle's lowest, with those under 50 cm⁻¹ raised to that, and ideal gases with their full entropy. There's no tunnelling, and equivalent paths count once. Diffusion and a molecule's landing in its adsorbed state are assumed to have no barrier. An atom joins or leaves a solid, with no barrier, as a bare adatom. On a flat face a lone one usually lies well above the solid, so the last ligand may leave more easily at a real step or island. A metal atom can also do so with one of the face's O, as at a kink, and in a further run with one halogen. Either can give etching, which may or may not be real. Where DFT's layers of a compound film's own elements, or of Al or Zn, gather into islands, atoms also pass straight between those and the solids, which can speed etching as well as growth, though a step's values are a lone adatom's. Other atoms first have to leave theirs.", "simulation": "Our own mean-field rate equations, with 15 sites a nm² and nothing fitted to measurements, ran from the clean face for up to 100 cycles. Residues can go on building up for thousands, so even a growth that isn't marked as still changing may later fall, or stop. By-products never return, one with a metal, Si or B but no C or H leaves no faster than its vapour pressure in that functional allows (where it isn't also a reactant, and the calculated solids and 100 Pa of O2 can make it up; RPBE's is often many powers of ten above the others', and can give false etching), and the face keeps its structure. In a cycle, residues stay on top and block the face, and a solid that their chemical potentials favour is only noted. The precursor was also run by itself, on the steps that all its cycles on this face share, and once more with its metal's carbides, nitrides, oxides and phosphides free to grow and one atomic layer of the film within reach. Any carbon of its own can also become graphite, with no barrier, in a third such run, and in no other. In those three its own O, and its N except on a nitride, are crowded as its other fragments are. No other solid has a surface of its own, so the model can miss the growth of an oxide that ends a real window. The cycles ended sooner only where they repeated exactly, or were very slow to integrate. Any others are marked as still changing if their deposit varied by over 5% plus 0.005 atoms a nm² in the last 30, unless they swing. A swing's mean can depend on the time steps. Bare foreign adatoms that are under 1e-20 a site name no solid, unless the face also holds islands of them, or bare carbon chains.", "crowding": "A fragment's binding weakens as in DFT's layers of it, or of one with the same two or more atoms other than H, and steeply beyond the densest, which a small cell can make too sharp for a large ligand. Any other, and NH3, is raised by the layer's spreading pressure times its van der Waals footprint, and if it's volatile by at most its binding. Any attraction in DFT's layers is left out, unless single atoms gather into islands. A gas with a calculated vapour pressure counts as volatile above 1e-4 Pa, a sharp switch that can itself start or stop the growth. Only this cycle's own layers lend their curves, so another cycle on this face may crowd the same fragment differently. A molecule that may lie on top of the layer takes almost no room, so one that evaporates slowly can pile up past a layer. A metal complex's saddle is raised as its reactants are, and any other by the mean of its two sides. There are no hydrogen bonds between unlike species, so NH3 and H2O are hindered too much. In 5678 of our rev-vdW-DF2 calculations of a fragment or a saddle in a layer of another, made after this rule was chosen, the mean rise was 0.52 eV, and 0.80 eV by this rule, whose mean error was 0.50 eV (77% of the rises' mean size). 40% of those layers were of O, CO, Cl or F, and 75% on pure metals. A full layer can jam, since a step's products need their whole size in it, which can give a false lack of growth. Growth can be very sensitive to those sizes: making one residue 7% smaller cut one cycle's a hundredfold, and giving fragments that differ only in H their own sizes, in place of one, moved some onsets by over 200 K, in several functionals alike. The model also assumes that H crowds only H, that bare metal atoms crowd only each other, that a co-reactant's own O, N, halogen, Si, B, Al or Zn species crowd only each other (but for O beside a halide or oxide precursor), and that all the rest crowd each other. In DFT's layers those groups do crowd each other. The assumption stands in for a real layer's defects and for reactions on top of it, so the groups' amounts can add up to more than a real face holds. One further run has a single group. Where a layer was calculated in two cells, and its lone fragment binds more strongly in the wider one than in the narrower, that gain is left out, as is any smaller repulsion."}, "checks_against_measurements": ["This model missed our pass mark against published processes (70% of each outcome right, and temperatures within 50 K, better than guessing their median and 75% in order). So did an earlier version, whose cases guided its changes. It ran at its own doses, on flat faces, and is fitted to no case, but wasn't built blind to any. Growth counted, self-limited or not, at any temperature that the paper tried, unless one foreign solid stayed favoured. The figures are rev-vdW-DF2's. Its new cases are too few for a pass. Of 6 processes that grew the metal, it grew it in 3, but all of those are just old cases with one more dose. In 6 that grew an oxide or a nitride, it grew no metal, but nothing else either. For 7 precursors, its temperatures of decomposition were a mean 219 K from the published ones (42% of the absolute temperature; +162 K with its sign), or 120 K (23%; +40 K) if their carbon can become graphite, against 85 K for guessing their median. Many of the published ones are only upper bounds, and one is disputed. On the old cases, which are no test of the changes, it grew the metal in 19 of the 24 that did (RPBE in 4, and rev-vdW-DF2 in 2 if every adsorbate crowds every other), and wrongly in 3 of the 11 that didn't. It was off by 78 K (16%; +58 K) in 18 lowest reported temperatures of growth, against 47 K for guessing, and by 267 K (50%; +255 K) in 8 of decomposition, or 126 K (24%; +37 K) with graphite, against 86 K. Temperatures outside 50 to 650 °C count as those ends, and without graphite 9 of the 15 precursors didn't decompose below 650 °C. Most of the processes that grew the metal burn the ligands of Ru, Rh or Ir, and none confirms the model's growth from a chloride, or of a silicide or an aluminide.", "The model also missed our pass mark on published processes for Co, Cu, Ni, Pt, W and four nitrides, with no silicide or aluminide among them. They were listed beforehand, but the model was then changed after runs on closely related cycles, and a few weren't calculated. In rev-vdW-DF2 it grew the metal in 13 of 15 that did (7 if every adsorbate crowds every other, and 4 in RPBE), though two of those were only a Cu precursor's own decomposition. The count stayed at 13 until more of nitrogen's steps were added, which made it 14, but that came after these results had been seen, so the gain is no test. It grew the metal in just 2 of 12 more that had been set aside as poorer tests. It grew a conducting nitride in 2 of 10 that did, and only from 450 °C. Of 28 that gave an oxide, another nitride or nothing, it wrongly grew the conductor in 11 (4 with that crowding), and nothing in 14. With O₂ or O₃ as the only co-reactant, all 12 processes of Co, Cu, Ni and W really gave oxides, but it gave the metal in 7. It was off by a mean 122 K (23% of the absolute temperature; +89 K with its sign) in 11 lowest reported temperatures of growth, most of all on the nitrides, against 79 K for guessing their median. In 11 temperatures of decomposition, many only bounds and none on Cu or Ni, it was off by 264 K (51%; +264 K), or 135 K (26%; +84 K) with graphite, against 66 K. Those figures count as 650 °C the 2 that didn't grow below that, and the 7 that didn't decompose (1 with graphite).", "Against the tabulated enthalpies of 26 whole reactions of 12 precursors (halides, carbonyls and RuO₄), for each molecule of precursor, the mean absolute error was 1.57 eV (47% of the mean size) in rev-vdW-DF2, 1.59 (47%) in r²SCAN+rVV10, 1.94 (57%) in optB88-vdW and 1.76 (52%) in RPBE. Every one was too far uphill in every method, so the methods' spread doesn't show this error. VASP repeated three of them in all but RPBE, and was a further 0.05 to 0.36 eV uphill (2% to 13% of the error). In rev-vdW-DF2, 93 differences between them of over 0.3 eV (5.1 on average) were 15% off, and 95% had the right sign. So rev-vdW-DF2 missed our pass mark (0.5 eV and 15%). For 3 that burn two precursors' ligands, the mean absolute error was 5.53 eV (8.9% of the mean size) in rev-vdW-DF2, 4.46 (7.1%) in r²SCAN+rVV10, 5.67 (9.1%) in optB88-vdW and 4.88 (7.8%) in RPBE. So rev-vdW-DF2 missed our pass mark (the same).", "Against 15 barriers of small molecules on Ru, Rh, Ir and NiAl, derived from measurements (three are those of functionals that match molecular beams, one of them RPBE), the mean absolute error was 0.41 eV (46% of the mean size) in rev-vdW-DF2, 0.50 (55%) in r²SCAN+rVV10, 0.35 (39%) in optB88-vdW and 0.16 (18%) in RPBE. On average rev-vdW-DF2 put the 7 from the gas 0.56 eV (77%) too low, the 5 splittings on the surface 0.29 eV (31%) too low and the 3 recombinations 0.28 eV (22%) too high. In rev-vdW-DF2, 29 differences between them of over 0.2 eV (0.87 on average) were 58% off, and 86% had the right sign. So rev-vdW-DF2 missed our pass mark (0.2 eV and 25%, with differences under 50% off and 85% right in sign). RPBE met it. Trends between faces are barely tested. No measured case had a halogen, a precursor or a large ligand, or was on Mo or a silicide.", "Against 9 binding energies of H, O and small molecules on Ru, Rh and Ir, derived from measurements, the mean absolute error was 0.33 eV (29% of the mean size) in rev-vdW-DF2, 0.49 (43%) in r²SCAN+rVV10, 0.33 (29%) in optB88-vdW and 0.29 (25%) in RPBE. In rev-vdW-DF2, all of them were too strong. RPBE's error is mostly that of NH₃ and two alkanes, which it binds too weakly or not at all. In rev-vdW-DF2, 7 differences between them of over 0.2 eV (0.61 on average) were 25% off, and 100% had the right sign. So rev-vdW-DF2 missed our pass mark (0.2 eV and 25%, with differences under 50% off and 85% right in sign). Trends between faces are barely tested. No measured case had a halogen, a precursor or a large ligand, or was on Mo or a compound."], "this_network": {"fragments": 48, "steps": {"with a saddle": 75, "with no saddle on their lowest proposed path": 1}, "layers": 11}, "how_steps_are_given": "Each functional's list is the reaction energy and the barrier (electronic, in eV), and log10 of the rate constant per second at 200, 300 and 400 °C. All are for the bare face, and count from reactants that lie apart, so crowding changes them. A rate is the constant times each reactant's coverage, and a landing's is for one site at its dose's pressure. The bonds and the prefactor are rev-vdW-DF2's, and the prefactor goes with the electronic barrier at 300 °C. The lists of fastest steps rank only scissions, chosen transfers and desorption, and not additions or most other reverse steps, which may be faster.", "cycle": {"simulation": "rev-vdW-DF2's at 325 °C", "outcome": "self-limited growth", "its last cycle's balance for each Rh atom, to two figures, without traces but with side reactions, which an endless supply of gas can make huge": "Rh(CH2CHCH2)(CO)2(g) + 6.7 H2O(g) → Rh(s) + 3.7 CO2(g) + 1.2 CO(g) + 9.1 H2(g)", "route": "One closed route along that cycle's net flows, for one unit of Rh. Others run beside it, so its net reaction needn't be the balance.", "net": {"reaction": "Rh(CH2CHCH2)(CO)2(g) + 8 H2O(g) → Rh(s) + 5 CO2(g) + 21/2 H2(g)", "electronic energy, and free energy at 200, 300 and 400 °C with each gas at 1 bar, in eV": {"rev-vdW-DF2": [2.24, -2.56, -3.19, -3.84], "r²SCAN+rVV10": [3.01, -1.8, -2.42, -3.08], "optB88-vdW": [1.92, -2.89, -3.51, -4.17], "RPBE": [2.38, -2.43, -3.05, -3.71]}, "agreement": "The functionals agree on the sign at 300 °C, where they differ by up to 1.09 eV, or 36% of its mean size.", "by_other_methods": {"about": "Enthalpy at 298 K, partly from measurement. The gases and the solid's free atoms are in each method, in Gaussians, with rev-vdW-DF2's vibrations. The atoms condense by their elements' measured enthalpies of sublimation (CRC Handbook, 2000), and a compound forms from its elements in rev-vdW-DF2. It has no spin–orbit coupling, whose lowering of a heavy atom would put deposition further downhill. No rate or simulation uses it. Against the tabulated enthalpies of 12 reductions of gaseous halides and oxides by H₂, the mean absolute error was 0.46 eV (20% of the mean size) in ωB97M-V, 0.55 (23%) in ωB97M(2) and 0.35 (15%) in CCSD(T). So ωB97M-V missed our pass mark (0.5 eV and 15%). On the 26 reactions by which the slabs' methods were checked, the mean absolute error was 0.72 eV (21% of the mean size) in ωB97M-V, 0.85 (25%) in ωB97M(2) and 0.32 (9.4%) in CCSD(T). On the 3 that burn ligands, the mean absolute error was 1.68 eV (2.7% of the mean size) in ωB97M-V, 1.68 (2.7%) in ωB97M(2) and 0.32 (2.1%) in CCSD(T) (on the 1 that gave a value). No scored case had Rh or Ir.", "enthalpy_at_25_°C_eV": {"CCSD(T)": 2.02, "ωB97M-V": 1.55, "ωB97M(2)": 1.86}}}, "doses": [{"dose": "Rh(CH2CHCH2)(CO)2", "sum": "Rh(CH2CHCH2)(CO)2(g) + 2 O* → Rh(s) + 2 CO2(g) + 2 H2(g) + CHC* + C*", "steps": [{"step": "Rh(CH2CHCH2)(CO)2(g) → Rh(CH2CHCH2)(CO)2*", "rev-vdW-DF2": [-3.73, 0.0, 3.8, 3.7, 3.7], "r²SCAN+rVV10": [-4.36, 0.0, 3.8, 3.7, 3.7], "optB88-vdW": [-3.59, 0.0, 3.8, 3.7, 3.7], "RPBE": [-1.72, 0.0, 3.8, 3.7, 3.7]}, {"step": "Rh(CH2CHCH2)(CO)2* → Rh(CH2CHCH)(CO)2* + H*", "rev-vdW-DF2": [-0.23, 0.33, 10.6, 11.0, 11.4], "r²SCAN+rVV10": [-0.26, 0.34, 10.5, 11.0, 11.3], "optB88-vdW": [-0.24, 0.37, 10.2, 10.7, 11.1], "RPBE": [-0.13, 0.38, 10.1, 10.6, 11.0], "bonds_at_the_saddle": "C–H 1.62 Å", "log10_prefactor": 14.0}, {"step": "Rh(CH2CHCH)(CO)2* → Rh(CO)2* + CH2CHCH*", "rev-vdW-DF2": [-0.27, 0.2, 11.0, 11.3, 11.6], "r²SCAN+rVV10": [-0.33, 0.19, 11.0, 11.4, 11.6], "optB88-vdW": [-0.24, 0.2, 10.9, 11.3, 11.6], "RPBE": [-0.32, 0.17, 11.2, 11.6, 11.8], "bonds_at_the_saddle": "Rh–C 2.65 Å", "log10_prefactor": 13.1}, {"step": "Rh(CO)2* → Rh(CO)* + CO*", "rev-vdW-DF2": [0.14, 0.18, 10.3, 10.6, 10.8], "r²SCAN+rVV10": [0.11, 0.11, 11.1, 11.3, 11.4], "optB88-vdW": [0.18, 0.22, 9.9, 10.2, 10.5], "RPBE": [0.23, 0.35, 8.6, 9.2, 9.6], "bonds_at_the_saddle": "Rh–O 3.03 Å", "log10_prefactor": 12.2}, {"step": "CH2CHCH* → CH2CCH* + H*", "rev-vdW-DF2": [-0.34, 0.24, 11.4, 11.7, 11.9], "r²SCAN+rVV10": [-0.38, 0.25, 11.3, 11.6, 11.8], "optB88-vdW": [-0.31, 0.29, 10.9, 11.3, 11.6], "RPBE": [-0.32, 0.26, 11.2, 11.5, 11.8], "bonds_at_the_saddle": "C–H 1.56 Å", "log10_prefactor": 13.8}, {"step": "CH2CCH* → CHCCH* + H*", "rev-vdW-DF2": [0.21, 0.82, 6.1, 7.3, 8.2], "r²SCAN+rVV10": [0.14, 0.79, 6.4, 7.6, 8.5], "optB88-vdW": [0.29, 0.93, 4.9, 6.4, 7.4], "RPBE": [0.32, 0.93, 4.9, 6.4, 7.4], "bonds_at_the_saddle": "C–H 1.43 Å", "log10_prefactor": 14.6}, {"step": "CHCCH* → CHC* + CH*", "rev-vdW-DF2": [-0.73, 0.86, 4.3, 5.8, 6.9], "r²SCAN+rVV10": [-0.85, 0.86, 4.3, 5.8, 6.9], "optB88-vdW": [-0.63, 0.95, 3.4, 5.1, 6.3], "RPBE": [-0.68, 0.93, 3.6, 5.2, 6.4], "bonds_at_the_saddle": "C–C 1.79 Å", "log10_prefactor": 13.4}, {"step": "Rh(CO)* → Rh* + CO*", "rev-vdW-DF2": [-0.11, 0.23, 10.5, 11.0, 11.3], "r²SCAN+rVV10": [-0.09, 0.24, 10.4, 10.9, 11.2], "optB88-vdW": [-0.16, 0.17, 11.1, 11.5, 11.7], "RPBE": [-0.18, 0.12, 11.7, 11.9, 12.1], "bonds_at_the_saddle": "Rh–C 2.56 Å", "log10_prefactor": 13.0}, {"step": "CO* + O* → CO2*", "times": "2", "rev-vdW-DF2": [0.68, 0.94, 2.1, 3.9, 5.1], "r²SCAN+rVV10": [0.67, 1.07, 0.8, 2.8, 4.1], "optB88-vdW": [0.71, 0.95, 2.0, 3.8, 5.0], "RPBE": [0.76, 0.96, 2.0, 3.7, 5.0], "bonds_at_the_saddle": "O–C 1.75 Å", "log10_prefactor": 12.1}, {"step": "CO2* → CO2(g)", "times": "2", "rev-vdW-DF2": [0.43, 0.43, 11.8, 12.6, 13.1], "r²SCAN+rVV10": [0.75, 0.75, 8.4, 9.8, 10.7], "optB88-vdW": [0.4, 0.4, 12.2, 12.9, 13.1], "RPBE": [-0.47, 0.0, 13.0, 13.1, 13.1], "log10_prefactor": 16.4}, {"step": "CH* → C* + H*", "rev-vdW-DF2": [-0.2, 0.64, 7.6, 8.6, 9.3], "r²SCAN+rVV10": [-0.31, 0.61, 8.0, 9.0, 9.6], "optB88-vdW": [-0.14, 0.74, 6.7, 7.8, 8.7], "RPBE": [-0.11, 0.73, 6.7, 7.9, 8.7], "bonds_at_the_saddle": "C–H 1.39 Å", "log10_prefactor": 14.3}, {"step": "2 H* → H2*, with no saddle by assumption", "times": "2", "note": "Many starts of H2* fell apart as they relaxed on the learned potential PET-MAD, so the simulation lets it split and rejoin with no saddle, beside any path that has one. DFT didn't test that.", "reaction_energy_eV": {"rev-vdW-DF2": 0.99, "r²SCAN+rVV10": 1.2, "optB88-vdW": 0.89, "RPBE": 0.8}}, {"step": "H2* → H2(g)", "times": "2", "rev-vdW-DF2": [0.05, 0.05, 11.3, 11.2, 11.2], "r²SCAN+rVV10": [0.08, 0.08, 11.0, 11.0, 11.0], "optB88-vdW": [0.07, 0.07, 11.1, 11.1, 11.1], "RPBE": [-0.05, 0.0, 12.4, 12.1, 11.9], "log10_prefactor": 11.7}, {"step": "Rh* → Rh(s)", "reaction_energy_eV": {"rev-vdW-DF2": -0.83, "r²SCAN+rVV10": -0.84, "optB88-vdW": -0.76, "RPBE": -0.67}}]}, {"dose": "H2O", "sum": "8 H2O(g) + CHC* + C* → 3 CO2(g) + 17/2 H2(g) + 2 O*", "steps": [{"step": "H2O(g) → H2O*", "times": "8", "rev-vdW-DF2": [-0.52, 0.0, 5.3, 5.2, 5.2], "r²SCAN+rVV10": [-0.65, 0.0, 5.3, 5.2, 5.2], "optB88-vdW": [-0.53, 0.0, 5.3, 5.2, 5.2], "RPBE": [-0.12, 0.0, 4.3, 4.3, 4.4]}, {"step": "CHC* → CH* + C*", "rev-vdW-DF2": [-0.84, 1.13, 1.2, 3.2, 4.6], "r²SCAN+rVV10": [-0.97, 1.11, 1.4, 3.4, 4.8], "optB88-vdW": [-0.72, 1.21, 0.3, 2.5, 4.0], "RPBE": [-0.74, 1.21, 0.4, 2.5, 4.1], "bonds_at_the_saddle": "C–C 1.92 Å", "log10_prefactor": 13.1}, {"step": "CH* → C* + H*", "values": "as above"}, {"step": "2 H* → H2*, with no saddle by assumption", "times": "17/2", "values": "as above"}, {"step": "H2* → H2(g)", "times": "17/2", "values": "as above"}, {"step": "CO2* → CO2(g)", "times": "3", "values": "as above"}, {"step": "H2O* + O* → 2 OH*", "times": "8", "rev-vdW-DF2": [-0.34, 0.0, 11.4, 11.2, 11.1], "r²SCAN+rVV10": [-0.41, 0.0, 11.3, 11.2, 11.0], "optB88-vdW": [-0.37, 0.0, 11.6, 11.4, 11.2], "RPBE": [-0.29, 0.0, 10.9, 10.8, 10.7], "bonds_at_the_saddle": "O–H 1.03 Å, H–O 1.56 Å", "log10_prefactor": 11.2}, {"step": "OH* → H* + O*", "times": "16", "rev-vdW-DF2": [0.03, 0.86, 5.6, 6.9, 7.8], "r²SCAN+rVV10": [-0.03, 0.95, 4.7, 6.1, 7.2], "optB88-vdW": [0.06, 0.92, 5.0, 6.4, 7.4], "RPBE": [0.17, 0.95, 4.6, 6.1, 7.1], "bonds_at_the_saddle": "O–H 1.44 Å", "log10_prefactor": 14.5}, {"step": "C* + O* → CO*", "times": "3", "rev-vdW-DF2": [-0.24, 1.76, -6.1, -2.8, -0.5], "r²SCAN+rVV10": [-0.05, 1.95, -8.1, -4.5, -2.0], "optB88-vdW": [-0.37, 1.76, -6.1, -2.8, -0.5], "RPBE": [-0.64, 1.67, -5.1, -2.0, 0.2], "bonds_at_the_saddle": "C–O 1.87 Å", "log10_prefactor": 12.6}, {"step": "CO* + O* → CO2*", "times": "3", "values": "as above"}]}]}, "competing_reactions": {"fastest_steps_of_each_reactant_and_ligand": {"Rh(CH2CHCH2)(CO)2*": [{"step": "Rh(CH2CHCH2)(CO)2* → Rh(CH2CHCH2)(CO)* + CO*", "rev-vdW-DF2": [-0.24, 0.15, 12.2, 12.4, 12.6], "r²SCAN+rVV10": [-0.26, 0.14, 12.2, 12.5, 12.7], "optB88-vdW": [-0.27, 0.09, 12.8, 12.9, 13.0], "RPBE": [-0.25, 0.08, 12.9, 13.0, 13.1], "bonds_at_the_saddle": "Rh–C 2.51 Å", "log10_prefactor": 13.7}, {"step": "Rh(CH2CHCH2)(CO)2* → Rh(CO)2* + CH2CHCH2*", "rev-vdW-DF2": [-0.37, 0.24, 11.5, 11.9, 12.2], "r²SCAN+rVV10": [-0.38, 0.31, 10.8, 11.3, 11.7], "optB88-vdW": [-0.44, 0.16, 12.4, 12.6, 12.8], "RPBE": [-0.48, 0.14, 12.6, 12.8, 13.0], "bonds_at_the_saddle": "Rh–C 3.06 Å", "log10_prefactor": 14.1}, {"step": "Rh(CH2CHCH2)(CO)2* → Rh(CH2CHCH)(CO)2* + H*", "values": "as above"}, {"step": "Rh(CH2CHCH2)(CO)2* → Rh(CH2CHCH2)(CO)2(g)", "rev-vdW-DF2": [3.73, 3.73, -20.9, -14.0, -9.1], "r²SCAN+rVV10": [4.36, 4.36, -27.6, -19.5, -13.9], "optB88-vdW": [3.59, 3.59, -19.4, -12.7, -8.1], "RPBE": [1.72, 1.72, 0.5, 3.7, 5.9], "log10_prefactor": 18.8}], "H2O*": [{"step": "H2O* + O* → 2 OH*", "values": "as above"}, {"step": "H2O* → H2O(g)", "rev-vdW-DF2": [0.52, 0.52, 9.7, 10.5, 11.0], "r²SCAN+rVV10": [0.65, 0.65, 8.3, 9.3, 10.0], "optB88-vdW": [0.53, 0.53, 9.6, 10.4, 10.9], "RPBE": [0.12, 0.12, 13.0, 13.1, 13.1], "log10_prefactor": 15.0}, {"step": "H2O* → OH* + H*", "rev-vdW-DF2": [-0.31, 0.62, 7.2, 7.9, 8.5], "r²SCAN+rVV10": [-0.44, 0.6, 7.4, 8.2, 8.7], "optB88-vdW": [-0.31, 0.66, 6.7, 7.6, 8.2], "RPBE": [-0.12, 0.86, 4.6, 5.8, 6.7], "bonds_at_the_saddle": "O–H 1.33 Å", "log10_prefactor": 13.4}], "CH2CHCH2*": [{"step": "CH2CHCH2* → CH2CHCH* + H*", "rev-vdW-DF2": [-0.13, 0.35, 10.2, 10.6, 10.9], "r²SCAN+rVV10": [-0.21, 0.31, 10.6, 10.9, 11.2], "optB88-vdW": [-0.04, 0.44, 9.2, 9.8, 10.2], "RPBE": [0.02, 0.48, 8.7, 9.4, 9.9], "bonds_at_the_saddle": "C–H 1.62 Å", "log10_prefactor": 13.7}], "CO*": [{"step": "CO* → CO(g)", "rev-vdW-DF2": [2.12, 2.12, -6.1, -2.3, 0.3], "r²SCAN+rVV10": [2.33, 2.33, -8.4, -4.2, -1.3], "optB88-vdW": [2.06, 2.06, -5.5, -1.8, 0.7], "RPBE": [1.66, 1.66, -1.3, 1.7, 3.7], "log10_prefactor": 16.3}, {"step": "CO* → C* + O*", "rev-vdW-DF2": [0.24, 2.0, -8.6, -5.0, -2.5], "r²SCAN+rVV10": [0.05, 2.01, -8.7, -5.1, -2.5], "optB88-vdW": [0.37, 2.13, -10.0, -6.1, -3.4], "RPBE": [0.64, 2.31, -11.9, -7.7, -4.8], "bonds_at_the_saddle": "C–O 1.87 Å", "log10_prefactor": 12.6}]}, "the_precursor_alone": {"about": "One dose and purge of the precursor on the clean face at 400 °C, in rev-vdW-DF2's simulation.", "gases_given_off_less_taken_up_per_nm2": {"H2(g)": 10, "CO(g)": 8.7, "Rh(CH2CHCH2)(CO)2(g)": -4.4, "C2H2(g)": 0.49}, "left_on_each_nm2": {"C*": 12}, "one_of_its_routes": "Rh(CH2CHCH2)(CO)2(g) → Rh(s) + 2 CO(g) + 5/2 H2(g) + 3 C*", "steps": [{"step": "Rh(CH2CHCH2)(CO)2(g) → Rh(CH2CHCH2)(CO)2*", "values": "as above"}, {"step": "Rh(CH2CHCH2)(CO)2* → Rh(CH2CHCH)(CO)2* + H*", "values": "as above"}, {"step": "Rh(CH2CHCH)(CO)2* → Rh(CO)2* + CH2CHCH*", "values": "as above"}, {"step": "Rh(CO)2* → Rh(CO)* + CO*", "values": "as above"}, {"step": "CH2CHCH* → CH2CCH* + H*", "values": "as above"}, {"step": "CH2CCH* → CHCCH* + H*", "values": "as above"}, {"step": "CHCCH* → CHC* + CH*", "values": "as above"}, {"step": "Rh(CO)* → Rh* + CO*", "values": "as above"}, {"step": "CHC* → C2* + H*", "rev-vdW-DF2": [0.84, 1.5, -1.5, 1.1, 2.9], "r²SCAN+rVV10": [0.73, 1.49, -1.4, 1.2, 3.0], "optB88-vdW": [0.82, 1.49, -1.4, 1.1, 3.0], "RPBE": [0.9, 1.55, -2.1, 0.6, 2.5], "bonds_at_the_saddle": "C–H 1.63 Å", "log10_prefactor": 14.3}, {"step": "C2* → 2 C*", "rev-vdW-DF2": [-1.88, 0.79, 4.3, 5.7, 6.7], "r²SCAN+rVV10": [-2.01, 0.79, 4.3, 5.7, 6.7], "optB88-vdW": [-1.68, 0.91, 3.0, 4.6, 5.8], "RPBE": [-1.75, 0.85, 3.7, 5.2, 6.3], "bonds_at_the_saddle": "C–C 1.80 Å", "log10_prefactor": 12.7}, {"step": "CO* → CO(g)", "times": "2", "values": "as above"}, {"step": "CH* → C* + H*", "values": "as above"}, {"step": "2 H* → H2*, with no saddle by assumption", "times": "5/2", "values": "as above"}, {"step": "H2* → H2(g)", "times": "5/2", "values": "as above"}, {"step": "Rh* → Rh(s)", "values": "as above"}]}, "by_thermodynamics": {"about": "Each reactant's most favourable overall reaction by itself or with the film, whatever its rate, among the calculated solids and this network's gases, by rev-vdW-DF2's free energy at 300 °C.", "Rh(CH2CHCH2)(CO)2": {"reaction": "Rh(CH2CHCH2)(CO)2(g) → Rh(s) + 11/4 C(s) + CO2(g) + 5/4 CH4(g)", "electronic energy, and free energy at 200, 300 and 400 °C with each gas at 1 bar, in eV": {"rev-vdW-DF2": [-2.98, -3.39, -3.47, -3.55], "r²SCAN+rVV10": [-3.1, -3.51, -3.59, -3.67], "optB88-vdW": [-2.92, -3.33, -3.41, -3.49], "RPBE": [-2.18, -2.58, -2.67, -2.74]}, "agreement": "The functionals agree on the sign at 300 °C, where they differ by up to 0.92 eV, or 28% of its mean size."}, "H2O": "none"}, "decomposition_in_the_gas": {"method": "Single points in Gaussian bases in our DFT code, on PBE0-D3(BJ) structures, for the single steps that a search with the learned potential OrbMol-v2 found likeliest. Saddles have transition-state theory's rates, and bonds that break without one a ceiling, from rejoining at every collision. The rates are for 10 Pa of the vapour in 100 Pa of N2, and are forward ones alone, so less is lost where the products rejoin. Surfaces, chains and routes of several steps aren't counted, and can be far faster. Against 5 measured rates of silanes' and aluminium alkyls' eliminations at high pressure, the rates were off by a mean factor of 18.1 in ωB97M-V, 19.8 in PBE0-D3(BJ) and 86.0 in r²SCAN-D4. As free-energy barriers, in ωB97M-V, 8 differences between them of over 0.2 eV (0.68 on average) were 29% off, and 100% had the right sign. So ωB97M-V missed our pass mark (tenfold, with differences under 50% off and 85% right in sign). No transition metal's rate was checked, nor the slowing at low pressure. These rates aren't in the simulation.", "Rh(CH2CHCH2)(CO)2": {"fastest_at_400_°C": "Rh(CH2CHCH2)(CO)2 → Rh(CH2CHCH2)(CO) + CO", "log10 of a ceiling on the calculated channels' forward rate per second at 200, 300 and 400 °C": {"ωB97M-V": [-1.3, 1.8, 3.7], "PBE0-D3(BJ)": [-3.8, 0.0, 2.5], "r²SCAN-D4": [-5.3, -1.3, 1.5], "ωB97M(2)": [-3.3, 0.4, 2.8], "CCSD(T)": [-2.2, 1.2, 3.3]}}, "H2O": {"fastest_at_400_°C": "H2O → OH + H", "log10 of a ceiling on the calculated channels' forward rate per second at 200, 300 and 400 °C": {"ωB97M-V": [-45.4, -36.0, -29.4], "PBE0-D3(BJ)": [-44.1, -35.0, -28.5], "r²SCAN-D4": [-44.1, -34.9, -28.5], "ωB97M(2)": [-45.7, -36.3, -29.6], "CCSD(T)": [-45.7, -36.3, -29.6]}}}}, "simulated_growth": {"about": "Simulated every 25 °C. Growth is the metal's atoms a nm² in the last cycle, and counts from 0.15. It's unlimited, as in chemical vapour deposition, if it's over 30 or if a dose of the precursor by itself still deposits over a quarter as much after 200 to 1,900 s of it, on the shared steps, which lack any traps or routes that this cycle's add. That deposit may then still be changing, by tenfold or more. What one reactant deposits otherwise is named at about that share, and etching is a net loss of the metal. Such rates assume an endless supply of gas. Self-limited growth needn't be saturated, since the cycle may clear the residues that stop a reactant by itself. A window is where growth is self-limited, the metal's share of the deposit is within 9 at.% of the film's, the precursor doesn't go on depositing with its residues, and no foreign solid is named. One is named only if it's favoured at the end of every dose (in unlimited growth, of the precursor's), among the elements and the incomplete set of compounds, nearly all binary, that were calculated. The face also has to hold over one atom a nm² of each of its foreign elements, even if only in whole ligands, so a solid may be favoured within a window too. Of several, the one that gains most for each of its atoms is named, though another may be more stable. All four functionals put every checked deposition from a halide, a carbonyl or RuO4 too far uphill, by about half of its enthalpy's mean size, so a lack of growth, or etching, may be false even where they agree.", "doubt": "The precursor's carbon has no sink in the model's main runs, so any that stays shuts the face, and limits the growth by assumption. A lack of deposition by the precursor alone, or a window's upper end, is therefore no sign that it's stable. In the other limit, if its carbon can also become graphite with no barrier, which may be too easy, the precursor alone first goes on depositing at 175 °C in rev-vdW-DF2. Only bare C atoms and chains become graphite, so any other fragments can jam the face, and delay that by over 100 K. Near or below the simulated amounts of C* and O*, DFT's layers rebuild the face or react, so their saturation is unsure, and a real face may go on reacting. Whether rev-vdW-DF2 has a window rests on which adsorbates are assumed to crowd each other.", "rev-vdW-DF2": {"outcomes": {"50 to 175 °C": "no growth of Rh, with solid C favoured", "200 °C": "self-limited growth, with solid C favoured", "225 to 650 °C": "self-limited growth"}, "°C": [100, 150, 200, 250, 300, 350, 400], "Rh in a cycle": [0, 0.025, 0.6, 3.3, 4.4, 4.4, 4.4], "Rh from the precursor alone, with no sink for its carbon": [0, 0, 0, 0, 0, 0, 0], "Rh from the precursor alone, if its residues can form solids, and its carbon graphite, with no barrier": [0, 0.024, 2.8, 18, 170, 1600, 11000], "earlier_cycles_that_did_grow_where_the_last_doesn't,_if_ten_or_more": {"175 °C": 16}, "C left in broken ligands by its first dose": [7.7, 13, 13, 13, 13, 12, 12], "at_175_°C_where_the_cycles_give_no_growth": {"left_on_each_nm2": {"O*": 7.7, "CHC*": 6.3, "C*": 0.62}, "most_limiting_step": "C2* + O* → CCO*, in the dose and purge of Rh(CH2CHCH2)(CO)2. Its barrier on the bare face is 1.50 eV. Made ten times faster both ways, it raises the growth a few cycles later from 0.13 to 0.23, the most of 21 tried that pile up no residue. Over the last 20 of 200 more cycles the mean growth is 0.24 with that haste, and 0.13 without."}}, "r²SCAN+rVV10": {"outcomes": {"50 to 200 °C": "no growth of Rh, with solid C favoured", "225 to 250 °C": "self-limited growth, with solid C favoured", "275 to 650 °C": "self-limited growth"}, "°C": [100, 150, 200, 250, 300, 350, 400], "Rh in a cycle": [0, 0.0067, 0.064, 1.8, 3.5, 4.4, 4.4], "Rh from the precursor alone, with no sink for its carbon": [0.019, 0, 0, 0, 0, 0, 0], "Rh from the precursor alone, if its residues can form solids, and its carbon graphite, with no barrier": [0.0078, 0.031, 2.0, 20, 200, 1800, 13000], "earlier_cycles_that_did_grow_where_the_last_doesn't,_if_ten_or_more": {"50 °C": 10}, "C left in broken ligands by its first dose": [6.8, 12, 13, 13, 13, 13, 12], "at_200_°C_where_the_cycles_give_no_growth": {"left_on_each_nm2": {"O*": 7.6, "CHC*": 6.3, "C*": 0.59, "C2*": 0.15}, "most_limiting_step": "C2* + O* → CCO*, in the dose and purge of Rh(CH2CHCH2)(CO)2. Its barrier on the bare face is 1.73 eV. Made ten times faster both ways, it raises the growth a few cycles later from 0.064 to 0.15, the most of 18 tried that pile up no residue. Over the last 20 of 200 more cycles the mean growth is 0.18 with that haste, and 0.064 without."}}, "optB88-vdW": {"outcomes": {"50 to 150 °C": "no growth of Rh, with solid C favoured", "175 to 200 °C": "self-limited growth, with solid C favoured", "225 to 650 °C": "self-limited growth"}, "°C": [100, 150, 200, 250, 300, 350, 400], "Rh in a cycle": [0, 0.032, 1.5, 3.8, 4.5, 4.7, 4.7], "Rh from the precursor alone, with no sink for its carbon": [0, 0, 0, 0, 0, 0, 0], "Rh from the precursor alone, if its residues can form solids, and its carbon graphite, with no barrier": [0.013, 0.03, 2.2, 20, 190, 1800, 12000], "C left in broken ligands by its first dose": [9.6, 13, 13, 13, 13, 12, 12], "at_150_°C_where_the_cycles_give_no_growth": {"left_on_each_nm2": {"O*": 7.8, "CHC*": 6.7, "C*": 0.18}, "most_limiting_step": "CHC* → C2* + H*, in the dose and purge of Rh(CH2CHCH2)(CO)2. Its barrier on the bare face is 1.49 eV. Made ten times faster both ways, it raises the growth a few cycles later from 0.032 to 0.051, the most of 21 tried that pile up no residue. Over the last 20 of 200 more cycles the mean growth is 0.053 with that haste, and 0.032 without."}}, "RPBE": {"outcomes": {"50 to 225 °C": "no growth of Rh, with solid C favoured", "250 to 275 °C": "self-limited growth, with solid C favoured", "300 to 650 °C": "self-limited growth"}, "°C": [100, 150, 200, 250, 300, 350, 400], "Rh in a cycle": [0, 0, 0.029, 0.41, 2.3, 3.4, 3.4], "Rh from the precursor alone, with no sink for its carbon": [0, 0, 0, 0, 0, 0, 0], "Rh from the precursor alone, if its residues can form solids, and its carbon graphite, with no barrier": [0, 0.0057, 0.76, 11, 74, 790, 7000], "C left in broken ligands by its first dose": [11, 10, 10, 10, 9.3, 8.6, 8.4], "at_225_°C_where_the_cycles_give_no_growth": {"left_on_each_nm2": {"C*": 6.7, "O*": 5.1}, "most_limiting_step": "C* + O* → CO*, in the dose and purge of H2O. Its barrier on the bare face is 1.67 eV. Made ten times faster both ways, it raises the growth a few cycles later from 0.11 to 0.41, the most of 31 tried that pile up no residue. Over the last 20 of 200 more cycles the mean growth is 0.41 with that haste, and 0.11 without."}}, "rev-vdW-DF2, if every adsorbate crowds every other": {"50 to 525 °C": "no growth of Rh, with solid C favoured", "550 to 650 °C": "self-limited growth, with solid C favoured"}}, "one_simulated_cycle": {"about": "Cycle 3 of rev-vdW-DF2's simulation at 325 °C, on each nm². Only the largest amounts are given.", "doses": [{"dose": "Rh(CH2CHCH2)(CO)2", "gases_given_off_less_taken_up": {"CO(g)": 5.4, "H2(g)": 5.1, "H2O(g)": 4.5, "Rh(CH2CHCH2)(CO)2(g)": -4.4, "CO2(g)": 3.6, "C2H2(g)": 0.13}, "left_after_its_purge": {"C*": 7.6, "CHC*": 2.5, "C2*": 0.083}}, {"dose": "H2O", "gases_given_off_less_taken_up": {"H2(g)": 35, "H2O(g)": -34, "CO2(g)": 13, "CO(g)": 0.027}, "left_after_its_purge": {"O*": 8.4}}]}, "simulated_window_up_to_400_°C": {"rev-vdW-DF2": "225 to 400 °C", "r²SCAN+rVV10": "275 to 400 °C", "optB88-vdW": "225 to 400 °C", "RPBE": "300 to 400 °C", "agreement": "All have one, and share 300 to 400 °C.", "rev-vdW-DF2, if every adsorbate crowds every other": "none", "what the precursor's own deposition leaves of each window if its carbon can also become graphite with no barrier": {"rev-vdW-DF2": "none", "r²SCAN+rVV10": "none", "optB88-vdW": "none", "RPBE": "none"}, "caveat": "Within rev-vdW-DF2's window, a long dose of the precursor by itself favours solid C. It might go on decomposing on that solid, which the model can't show, so a real window may end far lower.", "solids_within_a_cycle": "At 325 °C rev-vdW-DF2 favours solid C after Rh(CH2CHCH2)(CO)2, by 0.94 eV an atom. The model keeps such atoms on top, for another dose to remove, so a real film may be less pure, or that solid.", "self-limited growth, without the window's other conditions": {"rev-vdW-DF2": "200 to 400 °C", "r²SCAN+rVV10": "225 to 400 °C", "optB88-vdW": "175 to 400 °C", "RPBE": "250 to 400 °C"}}}